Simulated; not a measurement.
{"formula": "C3H4KN3OS3", "space_group": "P-1", "property": "surface energy and band edges", "of": {"face": "(1 0 1)", "termination": "KH, with 2 O at 0.16 Å, S at 0.37 Å, H at 0.46 Å and KC6H6N5S2 at 0.93 Å beneath it as cut"}, "method": {"name": "r²SCAN+rVV10 on a slab, with HSE06 for the band edges that are marked so", "program": "dft", "known_error": "In our tests on ten faces, ionisation energies were on average 0.4 eV off in HSE06 and 0.8 in r²SCAN, and up to 1.1 and 1.7 too low (MgO), and seven faces' affinities 0.3 and 0.4 eV off on average, and up to 0.9 and 1.2; the surface energy is untested."}, "notes": ["The cut breaks 3.1 K–O (2.67 Å) and 1.6 K–S (3.42 Å) bonds per nm², for the two new faces together.", "The slab is bare and stoichiometric. A learned potential (PET-OMat) chose its cut and starting positions, from which r²SCAN+rVV10 relaxed it, with its middle held. A reconstruction may have been missed.", "The remaining notes are on the crystal's structure and ground state.", "The gap in r²SCAN+rVV10 is typically 20 to 30% too narrow, by our tests."], "values": {"surface_energy_J_per_m2": 0.2, "ionisation_energy_eV": 5.69, "electron_affinity_eV": 3.2, "ionisation_energy_hse06_eV": 6.05, "electron_affinity_hse06_eV": 2.9, "gap_at_face_eV": 2.49, "tensile_surface_stress_averaged_over_directions_N_per_m": 0.0, "outer_atoms_move_out_from_slab_middle_A": {"H": -0.2, "K": -0.23}}, "structure": {"cell": {"a": 7.143, "b": 10.264, "c": 11.563, "alpha": 75.94, "beta": 81.53, "gamma": 88.87}, "sites": [["K", "2i", 0.2247, 0.3727, 0.4035], ["K", "2i", 0.2298, 0.5652, 0.0482], ["C", "2i", 0.0781, 0.2353, 0.0998], ["C", "2i", 0.1903, 0.0272, 0.0592], ["C", "2i", 0.2253, 0.027, 0.5206], ["C", "2i", 0.2599, 0.2396, 0.9164], ["C", "2i", 0.3266, 0.8146, 0.4825], ["C", "2i", 0.4056, 0.0252, 0.3381], ["O", "2i", 0.0563, 0.5906, 0.2891], ["O", "2i", 0.4793, 0.4132, 0.1694], ["N", "2i", 0.087, 0.098, 0.1301], ["N", "2i", 0.1626, 0.3059, 0.992], ["N", "2i", 0.2402, 0.8895, 0.5554], ["N", "2i", 0.2742, 0.1025, 0.9516], ["N", "2i", 0.3113, 0.0943, 0.412], ["N", "2i", 0.407, 0.8866, 0.3729], ["H", "2i", 0.0196, 0.0445, 0.2131], ["H", "2i", 0.0872, 0.682, 0.2891], ["H", "2i", 0.0748, 0.4044, 0.7261], ["H", "2i", 0.1759, 0.8385, 0.6397], ["H", "2i", 0.3503, 0.0519, 0.8934], ["H", "2i", 0.4301, 0.5397, 0.7996], ["H", "2i", 0.4802, 0.8342, 0.3156], ["H", "2i", 0.4943, 0.6832, 0.8074], ["S", "2i", 0.0433, 0.6865, 0.8004], ["S", "2i", 0.1036, 0.106, 0.6191], ["S", "2i", 0.2136, 0.8617, 0.1024], ["S", "2i", 0.3339, 0.6468, 0.5255], ["S", "2i", 0.3683, 0.3192, 0.7779], ["S", "2i", 0.4712, 0.8995, 0.7967]], "relaxed_in": "r²SCAN+rVV10", "starting_structure": "a measured one from the Crystallography Open Database", "slab": {"atoms": 180, "thickness_A": 19.2, "surface_cell": {"a": 10.26, "b": 12.66, "gamma": 77.8}}}, "ground_state": {"method": "r²SCAN+rVV10", "program": "dft", "energy_above_hull_meV_per_atom": 79, "magnetic_order": "none"}, "notes_on_the_results": {"notes": ["Another cut of this face gives 0.18 J/m²."]}, "run_times": {"this_property": ["The learned potential PET-OMat, first guess at the structure, which DFT may not use (60 atoms): 35 s on 4 vCPUs (AMD EPYC).", "The learned potential PET-OMat, screening and relaxations of candidate slabs, 4 runs: from 6.3 min (at most 128 atoms, 1 face) to 22 min (at most 128 atoms, 9 faces) on 16 vCPUs, summing to 52 min.", "r²SCAN+rVV10 relaxation in a fixed cell, 7 runs (cell with vacuum): from 69 s (120 atoms, 4 k-points, 8 steps) to 3.4 min (120 atoms, 4 k-points, 10 steps) on 16 vCPUs (Intel Xeon), summing to 18 min.", "r²SCAN+rVV10 single point, 13 runs: from 15 s (60 atoms, 18 k-points) to 2.2 min (120 atoms, 4 k-points, cell with vacuum) on 16 vCPUs (Intel Xeon), summing to 10 min.", "r²SCAN+rVV10 single point with band energies, 5 runs: from 7 s (60 atoms, 12 k-points, bands at 1 k-point) to 2.7 min (180 atoms, 4 k-points, bands at 14 k-points, cell with vacuum) on 16 vCPUs, summing to 8.0 min.", "HSE06 single point with band energies (60 atoms, 12 k-points, bands at 1 k-point): 44 s on 32 vCPUs (Intel Xeon).", "HSE06 single point, 3 runs (120 atoms, 2 k-points, cell with vacuum): 2.4 to 3.7 min each on 16 vCPUs (Intel Xeon), summing to 8.5 min.", "Together these used 26 vCPU-hours.", "These runs were for 4 cuts of its faces together."]}}